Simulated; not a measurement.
{"formula": "MoSi2", "space_group": "I4/mmm", "property": "dilute substitutional solute", "of": {"solute": "Nb"}, "method": {"name": "r²SCAN supercell, relaxed in a fixed cell and corrected for its strain", "program": "dft", "known_error": "In pure non-magnetic metals, plain r²SCAN missed 22 measured heats of solution by 0.13 eV on average and up to 0.5, 32 changes of volume by 0.6 Å³ and up to 3.8, with transition metals' the worst, and 18 bindings with a vacancy by 0.07 eV and up to 0.2, and all three heats at saturation were 0.3 to 0.7 eV too high; no compound was checked."}, "notes": ["One atom of Nb took the place of one of Mo or Si in a supercell of 60 atoms that repeats every 10.1 Å, and the atoms were relaxed in the fixed cell. Each of two unlike sites was calculated.", "No site between the atoms was calculated. Each relaxation kept its starting symmetry, so a lower form with less would have been missed. Zero-point motion and the entropy of vibrations are left out."], "structure": {"cell": {"a": 3.202, "c": 7.819}, "sites": [["Mo", "2a", 0, 0, 0], ["Si", "4e", 0, 0, 0.3353]], "relaxed_in": "r²SCAN", "starting_structure": "a measured one from the Crystallography Open Database"}, "values": {"replaces": "Mo", "heat_of_solution_from_its_element_eV": -1.19, "chemical_potential_of_the_replaced_atom_for_that_heat_from_its_element_eV": -1.41, "heat_of_solution_at_saturation_eV": 0.41, "change_of_volume_Å3_per_solute_atom": 3.4, "strongest_binding_with_a_neighbouring_vacancy_that_is_not_rare_at_that_chemical_potential_eV": null}, "ground_state": {"method": "r²SCAN", "program": "dft", "energy_above_hull_meV_per_atom": 0, "magnetic_order": "none"}, "notes_on_the_results": {"notes": ["With a lone vacancy of Si, a check fails. The electrons or holes that it frees crowd the bands of so small a supercell, which can make its energy far too high. So any figure below for the binding energy is only as calculated, and doesn't count as a value.", "Its heat of solution on Mo is −1.19 eV, counted from bcc Nb (space group Im-3m), so dissolving it gives off heat. That is for the growth of the host that favours the solute most, with a chemical potential, counted from the element at 0 K, of −1.41 eV for Mo, in equilibrium with elemental Si. It would be 1.98 eV on Si, in the growth that favours each. So those differences aren't site preferences. In a growth in which the host is poorest in Mo, the Nb prefers the site of Mo to that of Si by 3.73 eV. In a growth in which the host is poorest in Si, the Nb prefers the site of Mo to that of Si by 2.07 eV. At saturation the heat on Mo is 0.41 eV, with chemical potentials, counted from the elements at 0 K, of −1.00 eV for Nb and −0.81 eV for Mo, in equilibrium with solid NbSi₂ from the Materials Project. The higher that is, the less dissolves.", "Relaxing moves the nearest atoms: 10 Si by 0.01 Å outwards on average. By the cell's stress and the host's bulk modulus, each atom of Nb would swell the crystal by 3.4 Å³, or 25% of a mean atom's volume. The Nb has next to no moment.", "Its binding energy with a vacancy of Mo at 3.20 Å is −0.24 eV, so they repel. There the Nb, which is on Mo, hardly moves towards the empty site or away. With other neighbours it is −0.06 eV for Si at 2.62 Å and −0.10 eV for Si at 2.60 Å. Each is counted from the solute and the vacancy in cells of their own, with every cell corrected for its strain. A lone vacancy takes 2.51 eV on Mo and 2.95 eV on Si, in the growth for which the heat of solution is given. A kind that takes over 0.3 eV more than the cheapest is rare, and its binding doesn't count.", "With a vacancy of Si at 2.60 Å, a check fails. The electrons or holes that it frees crowd the bands of so small a supercell, which can make its energy far too high. That bears on no value, but does on any figure above for that site or pair."]}, "run_times": {"this_property": ["Choice of a supercell: 4 s on 16 vCPUs (Intel Xeon).", "r²SCAN single point, 3 runs (3 atoms, 4,000 k-points): 35 to 55 s each on 4 vCPUs (Intel Xeon), summing to 2.4 min.", "r²SCAN single point, 17 runs: from 20 s (59 atoms, 3×3×3 k-mesh, spin-polarised) to 3.2 min (59 atoms, 200 k-points) on 16 vCPUs, summing to 21 min.", "r²SCAN relaxation in a fixed cell, 14 runs (3×3×3 k-mesh): from 13 s (60 atoms, 4 steps) to 91 s (59 atoms, 7 steps) on 16 vCPUs (AMD EPYC), summing to 8.0 min.", "Together these used 7.9 vCPU-hours.", "Its runs, timed or not, include those on the perfect crystal, but not any shared ones behind its elements' energies and its competing phases."]}}